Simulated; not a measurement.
{"formula": "Rb3H6TeO6Cl3", "space_group": "R-3c", "property": "surface energy and band edges", "of": {"face": "(0 2 -2 1)", "terminations": ["Rb (out of RbHO2), with H at 0.09 Å, O at 0.25 Å, HCl at 0.36 Å, RbCl at 0.50 Å, Cl (out of HCl) at 0.67 Å and RbHO2 at 1.07 Å beneath it as cut", "H, with O at 0.16 Å, H (out of HCl) at 0.28 Å, HO2 (out of RbHO2) at 1.00 Å and Te at 1.76 Å beneath it as cut"]}, "method": {"name": "r²SCAN on a slab, with HSE06 for the band edges that are marked so", "program": "dft", "known_error": "In our tests on ten faces, ionisation energies were on average 0.4 eV off in HSE06 and 0.8 in r²SCAN, and up to 1.1 and 1.7 too low (MgO), and seven faces' affinities 0.3 and 0.4 eV off on average, and up to 0.9 and 1.2; the surface energy is untested."}, "notes": ["The band edges are the crystal's own, and leave out the face's states in the gap, which either side may hold.", "The cut isn't flat, but goes round some atoms.", "The cut breaks 6.7 Rb–Cl (3.20 to 3.87 Å) and 4.2 Rb–O (3.01 Å) bonds per nm², besides 4.2 H–Cl (2.15 Å) and 4.2 Rb–O (3.54 Å) contacts, for the two new faces together.", "The slab's two sides differ, so its energy and stress are their means, and any pair of numbers is in the order of the terminations.", "The slab is bare and stoichiometric. A learned potential (PET-OMat) chose its cut and starting positions, from which r²SCAN relaxed it, with its middle held. A reconstruction may have been missed.", "The values leave out spin–orbit coupling.", "The remaining notes are on the crystal's structure and ground state.", "The gap in r²SCAN is typically 20 to 30% too narrow, by our tests."], "caution": "Some of these results are doubtful; see the notes after them.", "values": {"mean_surface_energy_J_per_m2": 0.2, "ionisation_energy_eV": [6.95, 6.85], "electron_affinity_eV": [2.61, 2.52], "ionisation_energy_hse06_eV": [7.56, 7.46], "electron_affinity_hse06_eV": [2.31, 2.21], "filled_surface_states_above_valence_top_eV": 0.73, "mean_tensile_surface_stress_averaged_over_directions_N_per_m": 0.2, "outer_atoms_move_out_from_slab_middle_A": [{"Rb": -0.18}, {"H": -0.09}]}, "structure": {"cell": {"a": 14.614, "c": 10.533}, "sites": [["Rb", "18e", 0.4539, 0, 0.25], ["H", "36f", 0.0599, 0.1459, 0.3469], ["Te", "6b", 0, 0, 0], ["Cl", "18e", 0.2349, 0, 0.25], ["O", "36f", 0.022, 0.1197, 0.8995]], "relaxed_in": "r²SCAN", "starting_structure": "a calculated one from the Materials Project", "slab": {"atoms": 152, "thickness_A": 21.7, "surface_cell": {"a": 10.98, "b": 10.98, "gamma": 96.5}}}, "ground_state": {"method": "r²SCAN", "program": "dft", "energy_above_hull_meV_per_atom": 0, "magnetic_order": "none"}, "notes_on_the_results": {"notes": ["Relaxing moves H atoms by up to 2.1 Å, so the values are of a face that has rearranged, and may no longer end as it was cut."]}, "run_times": {"this_property": ["The learned potential PET-OMat, first guess at the structure, which DFT may not use (38 atoms): 18 s on 4 vCPUs (AMD EPYC).", "The learned potential PET-OMat, screening and relaxations of candidate slabs, 5 runs: from 3.7 min (at most 128 atoms, 1 face) to 16 min (at most 200 atoms, 6 faces) on 16 vCPUs (AMD EPYC), summing to 39 min.", "r²SCAN relaxation in a fixed cell, 5 runs (4 k-points, cell with vacuum): from 39 s (76 atoms, 7 steps) to 4.5 min (114 atoms, 23 steps) on 16 vCPUs (AMD EPYC), summing to 9.5 min.", "r²SCAN single point, 9 runs (cell with vacuum): from 19 s (76 atoms, 6 k-points) to 76 s (152 atoms, 4 k-points) on 16 vCPUs (AMD EPYC), summing to 6.9 min.", "r²SCAN single point, 3 runs (38 atoms): from 18 s (3×3×3 k-mesh) to 24 s (20 k-points) on 4 vCPUs (AMD EPYC), summing to 66 s.", "r²SCAN single point with band energies, 2 runs (bands at 14 k-points, cell with vacuum): 64 s (114 atoms, 6 k-points) and 2.3 min (152 atoms, 4 k-points) on 16 vCPUs (AMD EPYC).", "r²SCAN single point with band energies, 2 runs (38 atoms, bands at 1 k-point): 17 s (2×2×2 k-mesh) and 24 s (3×3×3 k-mesh) on 4 vCPUs (AMD EPYC).", "HSE06 single point (38 atoms, 2×2×2 k-mesh): 15 s on 16 vCPUs (AMD EPYC).", "HSE06 single point, 2 runs (4 k-points, cell with vacuum): 84 s (76 atoms) and 4.1 min (114 atoms) on 16 vCPUs (AMD EPYC).", "Together these used 17 vCPU-hours.", "These runs were for 3 cuts of its faces together."]}}